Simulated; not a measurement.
{"formula": "AgPS", "space_group": "Pnma", "property": "effective masses", "method": {"name": "r²SCAN without spin–orbit coupling or phonons, as the bare bands' conductivity masses, averaged over each edge's carriers at 300 K", "program": "The DFT code and BoltzTraP2 26.3.1"}, "notes": ["A carrier's mass is the harmonic mean over directions.", "The distance to the next band is the least at one k-point, among the states within 0.1 eV of the edge.", "Coordinates of k are in the reciprocal axes of the conventional cell.", "The remaining notes are on the crystal's structure and ground state.", "r²SCAN puts Cu's and Ag's filled d levels too high, so such a compound's gap is typically 0.6 to 1.1 eV too narrow, and can close."], "caution": "Some of these results are doubtful; see the notes after them.", "values": {"electron_mass_mₑ": 0.45, "electron_masses_by_direction_mₑ": {"along b": 0.16, "along c": 3.0, "along a": 9.7}, "electron_density_of_states_mass_mₑ": 2.5, "effective_density_of_conduction_states_at_300_K_per_cm3": 9.8e+19, "conduction_bottom_at": "near k = (0.08, 0, 0.39)", "distance_to_the_next_conduction_band_eV": 0.0, "hole_mass_mₑ": 0.4, "hole_masses_by_direction_mₑ": {"along b": 0.18, "along c": 1.0, "along a": 1.3}, "hole_density_of_states_mass_mₑ": 0.58, "effective_density_of_valence_states_at_300_K_per_cm3": 1.1e+19, "valence_top_at": "Γ", "distance_to_the_next_valence_band_eV": 0.2}, "structure": {"cell": {"a": 11.992, "b": 3.542, "c": 5.877}, "sites": [["Ag", "4c", 0.1468, 0.25, 0.0913], ["P", "4c", 0.0013, 0.25, 0.3738], ["S", "4c", 0.3428, 0.25, 0.2666]], "relaxed_in": "r²SCAN", "starting_structure": "a calculated one from the Alexandria database"}, "ground_state": {"method": "r²SCAN", "program": "dft", "energy_above_hull_meV_per_atom": 35, "magnetic_order": "none"}, "notes_on_the_results": {"notes": ["The gap of these bands, 0.36 eV, is well under HSE06's with spin–orbit coupling, 0.89, so a light band's mass is probably too light."], "on_the_method": {"known_error": "These bands' gap is far from HSE06's, which our tests don't cover, and a light band's mass can then be off by a factor of two or more."}}, "run_times": {"this_property": ["r²SCAN single point with band energies, 2 runs (12 atoms, 96 k-points): 11 s (bands at 1 k-point) and 20 s (bands at 50 k-points) on 4 vCPUs (AMD EPYC).", "r²SCAN single point with band energies, 5 runs (12 atoms, 96 k-points): from 8 s (bands at 103 k-points) to 17 s (bands at 320 k-points) on 16 vCPUs (AMD EPYC), summing to 63 s.", "BoltzTraP2, band interpolation and Boltzmann transport (12 atoms, 4 bands, 610 irreducible k-points): 22 s on 4 vCPUs (AMD EPYC).", "Together these used 20 vCPU-minutes."]}}